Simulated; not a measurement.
{"formula": "Na4MnO4", "space_group": "P-1", "property": "Bader charges", "method": {"name": "r²SCAN+U (U = 1.7 eV on Mn), with Bader's analysis of the density", "program": "our DFT code", "known_error": "In our tests on over 100 crystals, our DFT code's and VASP's mean charges of an element differed by 0.01 e in the median, and by about 0.3 e at most, in perchlorates, where our DFT code's match a calculation with all the electrons."}, "notes": ["Sites are numbered by element in the order of the structure's list, and are given only where an element's atoms differ by 0.05 e or more.", "A Bader charge is not an oxidation state: in a salt it's usually smaller, and in an alloy it also counts how the atoms share the space.", "Our own script averages the atoms' charges, and gives any maximum of the density on a bond between two like atoms of a non-metal or metalloid to those atoms.", "The remaining notes are on the crystal's structure and ground state.", "In our tests on oxides, the gap in r²SCAN with a U missed measured ones by 0.5 eV on average, and was about as often too wide as too narrow.", "r²SCAN+U can choose the wrong magnetic order, or give one to a crystal that really has none."], "caution": "The crystal's structure or ground state is in some doubt; see the notes after the results.", "structure": {"cell": {"a": 5.562, "b": 5.796, "c": 8.515, "alpha": 88.03, "beta": 70.96, "gamma": 67.78}, "sites": [["Na", "2i", 0.0501, 0.2251, 0.4342], ["Na", "2i", 0.2129, 0.2511, 0.024], ["Na", "2i", 0.2506, 0.734, 0.1722], ["Na", "2i", 0.4316, 0.2674, 0.6137], ["Mn", "2i", 0.3951, 0.7833, 0.7544], ["O", "2i", 0.1931, 0.9912, 0.6435], ["O", "2i", 0.2545, 0.6089, 0.9114], ["O", "2i", 0.3247, 0.4708, 0.3819], ["O", "2i", 0.4485, 0.0207, 0.1989]], "relaxed_in": "r²SCAN+U (U = 1.7 eV on Mn)", "starting_structure": "a calculated one from the Materials Project"}, "values": {"mean_charges_e": {"Na": 0.86, "Mn": 1.8, "O": -1.31}, "charges_of_unlike_sites_e": {"O1": -1.31, "O2": -1.35, "O3": -1.28, "O4": -1.31}, "mean_basin_volumes_Å3": {"Na": 8.8, "Mn": 9.4, "O": 18.7}}, "ground_state": {"method": "r²SCAN+U", "program": "our DFT code", "energy_above_hull_meV_per_atom": 27, "magnetic_order": "ferromagnetic", "kind_of_order_is_decided_in_this_method": false}, "notes_on_the_results": {"notes": ["The remaining notes are on the crystal's structure and ground state.", "The magnetic order is undecided, since the lowest states are too close to rank with confidence.", "The gap depends on the order: in r²SCAN+U and on the same k-points, another state, with opposed spins and no net moment, has a gap that is 0.20 eV wider."]}, "run_times": {"this_property": ["Our DFT code, r²SCAN+U single point with Bader charges (18 atoms, 192 k-points, spin-polarised): 63 s on 16 vCPUs (Intel Xeon)."]}}